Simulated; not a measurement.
{"formula": "BaAsN", "space_group": "P-6m2", "property": "effective masses", "method": {"name": "r²SCAN+rVV10 without spin–orbit coupling or phonons, as the bare bands' conductivity masses, averaged over each edge's carriers at 300 K", "program": "The DFT code and BoltzTraP2 26.3.1", "known_error": "Our tests don't cover masses that fail their checks, or that are from a gap under 0.1 eV."}, "notes": ["Carrier masses, by BoltzTraP2 on the DFT code's bands in r²SCAN+rVV10 without spin–orbit coupling, whose gap is 0.10 eV. They are averaged over the carriers in all of a band edge's valleys at 300 K, with one relaxation time. The figures in these notes are only a guide, and aren't given as values."], "caution": "Some of these results are doubtful; see the notes after them.", "structure": {"cell": {"a": 5.246, "c": 6.539}, "sites": [["Ba", "1a", 0, 0, 0], ["Ba", "1d", "1/3", "2/3", 0.5], ["As", "2i", "2/3", "1/3", 0.1908], ["N", "2g", 0, 0, 0.4128]], "relaxed_in": "r²SCAN+rVV10", "starting_structure": "a calculated one from the Alexandria database"}, "values": {"electron_mass_mₑ": null, "hole_mass_mₑ": null}, "ground_state": {"method": "r²SCAN+rVV10", "program": "dft", "energy_above_hull_meV_per_atom": 27, "magnetic_order": "none"}, "notes_on_the_results": {"notes": ["Electrons, whose edge lies at K: 0.22 mₑ in the ab plane and 0.92 along c, with a harmonic mean of 0.29. Their density-of-states mass, with all bands and valleys, is 0.52 mₑ. At the edge's own wavevector, the next band lies 1.52 eV higher. Among the states within 0.1 eV of the edge, that vertical distance falls to about 1.42 eV.", "Holes, whose edge lies at H: 0.67 mₑ in the ab plane and 0.85 along c, with a harmonic mean of 0.72. Their density-of-states mass, with all bands and valleys, is 1.16 mₑ. At the edge's own wavevector, the next band lies 1.29 eV lower. Among the states within 0.1 eV of the edge, that vertical distance falls to about 1.12 eV.", "With a gap under 0.1 eV the masses are unsure, since a slight error in the levels could close it, or change a light mass greatly.", "The remaining notes are on the crystal's structure and ground state.", "In r²SCAN+rVV10, a gap as narrow as this crystal's is often half the real one, or less."]}, "run_times": {"this_property": ["r²SCAN+rVV10 single point with band energies, 3 runs (6 atoms, 180 k-points): from 8 s (bands at 28 k-points) to 14 s (bands at 134 k-points) on 4 vCPUs (AMD EPYC), summing to 32 s.", "r²SCAN+rVV10 single point with band energies, 3 runs (6 atoms, 180 k-points): from 6 s (bands at 164 k-points) to 10 s (bands at 320 k-points) on 16 vCPUs (AMD EPYC), summing to 24 s.", "BoltzTraP2, band interpolation and Boltzmann transport (6 atoms, 3 bands, 326 irreducible k-points): 21 s on 4 vCPUs (Intel Xeon).", "Together these used 9.9 vCPU-minutes."]}}